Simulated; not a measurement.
{"material": "amorphous SiO₂/largely crystalline HfO₂ with an oxide layer of 50% Ce and 50% Ti", "family": "dipole layers between amorphous silica and largely crystalline hafnia", "design": {"dopant": "Ti", "codopant": "Ce", "share": 50}, "added_cations_1e14_per_cm2": {"Ce": 3.63, "Ti": 3.63}, "method": "Learned potentials made this structure. NEP89 quenched the two films, and PET-MAD relaxed them, and then, with every mass set to 25 u, melted the middle of the stack at 5000 K, held it at 3200 K for 4.5 ps, cooled it to 1400 K in 9 ps and then to 100 K, and relaxed it. r²SCAN at 500 eV (PAW, Γ point, dipole correction) then relaxed it for up to 12 steps, towards 0.12 eV/Å. Atoms tagged 0 stayed where the potentials put them, and those tagged 2 moved as one body. The undoped stacks' and crystalline oxides' values were calculated beforehand in the DFT code, with the same PAW files. A threshold shift is the vacuum step of a blank, which is the same stack with a layer of HfO₂, less this stack's.", "check_against_measurements": "This method missed its check: for six elements, differences between mean shifts were 0.32 V off, where 0.25 was allowed and predicting no change gives 0.44. That supports a large change's direction, and not its size. The other quantities are unchecked. No measured shift was compared for Ce. Measured with Ti alone, in other stacks: about +0.25 V for 1 nm of its oxide (Maeng et al., Applied Physics Letters 96, 082905, 2010).", "limits": "There is no silicon channel, gate metal or fixed charge, and the layer was put at the interface by hand. The potentials have no explicit long-range electrostatics. PET-MAD's energies favour large dipoles more than r²SCAN's do, so it probably exaggerates differences between layers. The slab's free faces can set its gap. The melt's height is fixed by an assumed volume for each oxide, which the added thickness mostly repeats.", "note": "This is one small glass. Its step scatters from glass to glass by 0.6 to 1.2 V, depending on the layer, so only the mean of many is a prediction. A state's shares are as the DFT code divides it among the atoms, and another division would give other shares.", "zero_of_the_shifts": "The blank only adds HfO₂ to HfO₂, which should shift nothing, yet its vacuum step lies 0.26 ± 0.05 V from that of the stack with no layer, for an unknown cause. So the zero of these shifts is unsure by about that much, and those from the blank were mostly more negative than the measured ones.", "threshold_shift_of_all_cells_V": {"mean": -0.348, "standard_error": 0.055, "cells": 124, "mean_from_the_stack_with_no_layer": -0.085}, "r2SCAN": {"vacuum_step_hafnia_less_silica_eV": -2.004, "slab_gap_eV": 1.222, "highest_filled_state_shares": {"Si": 0.0, "O": 0.72, "Hf": 0.01, "Ti": 0.0, "Ce": 0.27}, "lowest_empty_state_shares": {"Si": 0.0, "O": 0.04, "Hf": 0.0, "Ti": 0.0, "Ce": 0.96}, "threshold_shift_V": 0.072, "largest_force_left_eV_per_angstrom": 0.112, "dopants": {"Ce": {"effective_coordination_number": 4.34, "oxygen_bond_angstrom": 2.157, "share_of_its_oxygens_on_Si": 0.19, "share_of_its_oxygens_on_Hf": 0.5}, "Ti": {"effective_coordination_number": 4.41, "oxygen_bond_angstrom": 1.869, "share_of_its_oxygens_on_Si": 0.22, "share_of_its_oxygens_on_Hf": 0.56}}, "Si_O_Si_bridges": 43, "oxygens_on_one_Si": 10, "O_O_bonds": 0}, "structure_from_the_learned_potentials": {"cell_angstrom": [10.5, 10.5, 29.0], "elements": "Si O O O O Si Si O O O Si O Si O O Si Si O Si Si O O O O O O O Si O O Si O O O O O O O Si O Si Si O O Si O Si O O O O Si O O O O Si O O O Si O O Si O O Si O O Si Si Si O Hf Hf O O O O O O O O Hf O Hf O O O O O Hf O Hf O Hf O O O O O Hf Hf O O Hf Hf O O O O O Hf Hf O O O O Hf Hf O O O O Hf Hf O O O O Hf Hf O O Hf Hf O Hf Hf O O O Hf O O O O Ti O O O Ce O Ce O Ce Ce O O O O O O Ti O Ti O Ti", "tags": "000001011011011100101010101100101100001101100101011011011110000110100100221222121111112221212121122121112212111222111122122112111222222112212211111111111111111111111111", "positions_angstrom": [[2.89, 8.423, 5.682], [7.888, 6.806, 6.03], [8.286, 2.009, 7.008], [9.665, 8.575, 5.534], [4.387, 8.602, 5.106], [7.608, 6.031, 12.044], [6.776, 9.222, 8.563], [4.186, 3.395, 9.713], [10.142, 1.584, 18.654], [8.072, 8.752, 7.699], [9.409, 0.514, 12.433], [10.406, 5.865, 10.339], [1.938, 3.24, 6.748], [7.303, 10.406, 9.531], [5.554, 4.866, 15.412], [9.193, 5.028, 9.713], [1.843, 8.073, 8.223], [3.144, 2.26, 6.269], [9.192, 8.058, 13.566], [1.388, 6.0, 6.223], [3.686, 9.458, 14.757], [4.971, 0.527, 5.516], [2.141, 9.178, 12.56], [1.742, 9.541, 5.324], [7.86, 5.339, 10.597], [8.966, 5.626, 8.218], [6.357, 7.143, 12.024], [8.725, 2.013, 19.291], [0.643, 9.047, 7.681], [0.4, 2.81, 6.444], [0.038, 2.073, 9.941], [2.182, 4.626, 5.986], [1.65, 6.869, 12.0], [7.238, 4.902, 13.12], [7.006, 9.18, 5.271], [5.868, 2.868, 5.961], [1.496, 6.551, 7.755], [10.315, 5.756, 5.926], [2.442, 8.116, 11.362], [6.169, 8.081, 9.554], [8.16, 8.385, 6.105], [6.767, 0.492, 10.962], [3.487, 7.107, 14.219], [10.125, 0.452, 6.054], [8.85, 5.644, 6.594], [1.59, 2.403, 10.476], [0.329, 9.528, 6.144], [1.981, 8.34, 9.805], [4.987, 1.571, 8.02], [9.618, 3.431, 9.793], [8.91, 6.881, 12.471], [9.874, 1.693, 7.025], [5.849, 9.757, 11.586], [6.059, 1.868, 10.475], [2.157, 7.042, 5.246], [0.031, 7.622, 14.403], [5.595, 8.209, 11.054], [2.29, 4.946, 10.508], [7.825, 0.839, 12.13], [5.635, 9.435, 7.436], [4.702, 1.822, 6.427], [6.578, 3.609, 8.322], [3.113, 8.473, 7.298], [1.054, 5.494, 11.424], [0.556, 4.518, 12.585], [1.97, 3.516, 8.333], [2.586, 3.554, 9.809], [10.328, 1.296, 8.51], [8.047, 4.34, 6.13], [5.496, 2.636, 9.157], [7.188, 3.207, 6.852], [5.518, 9.542, 5.823], [3.424, 2.202, 22.066], [10.424, 0.731, 23.459], [1.679, 7.708, 18.344], [6.92, 2.201, 22.071], [5.169, 4.689, 23.836], [5.175, 7.13, 23.887], [6.999, 9.124, 18.219], [5.176, 9.938, 23.832], [1.339, 9.862, 15.373], [3.558, 6.293, 18.118], [7.81, 8.224, 14.422], [3.376, 10.309, 19.658], [5.199, 7.527, 16.385], [0.034, 5.052, 19.631], [10.421, 4.729, 21.879], [10.418, 7.453, 22.074], [10.429, 9.98, 21.875], [1.7, 8.927, 20.189], [1.677, 9.936, 23.83], [5.209, 7.636, 18.462], [3.421, 4.73, 21.881], [3.423, 4.97, 19.752], [10.422, 2.204, 22.073], [6.863, 5.092, 19.731], [8.626, 0.828, 20.402], [3.422, 7.45, 22.076], [8.67, 4.689, 23.835], [8.666, 8.842, 20.257], [6.926, 7.449, 22.068], [1.579, 2.404, 18.276], [6.825, 10.305, 19.805], [3.485, 3.532, 18.239], [1.676, 1.877, 23.883], [3.425, 0.731, 23.458], [7.215, 1.07, 16.285], [8.668, 7.133, 23.894], [8.996, 0.207, 16.152], [1.824, 7.208, 16.344], [8.668, 3.478, 20.001], [3.428, 9.975, 21.876], [6.922, 5.983, 23.463], [8.67, 3.319, 22.361], [6.985, 6.584, 18.284], [8.732, 6.07, 19.963], [10.45, 9.021, 18.301], [6.442, 3.93, 18.16], [6.921, 0.733, 23.462], [8.672, 8.569, 22.359], [5.209, 8.94, 20.18], [1.67, 4.685, 23.835], [8.676, 9.942, 23.827], [8.59, 5.257, 15.649], [8.653, 7.695, 18.643], [1.672, 8.566, 22.359], [2.972, 0.885, 17.808], [3.446, 8.869, 18.237], [5.133, 3.629, 20.268], [5.17, 1.882, 23.889], [5.171, 3.321, 22.361], [5.175, 8.567, 22.36], [1.666, 7.128, 23.889], [6.923, 9.979, 21.878], [10.417, 5.981, 23.464], [3.875, 0.562, 15.997], [7.496, 2.602, 15.154], [1.673, 3.319, 22.359], [3.419, 5.981, 23.466], [1.656, 3.654, 20.172], [8.67, 1.882, 23.888], [6.923, 4.727, 21.88], [0.018, 10.291, 19.842], [1.68, 6.226, 19.798], [10.097, 1.004, 11.056], [3.313, 1.876, 14.807], [5.156, 6.184, 19.999], [7.19, 4.375, 14.869], [9.512, 9.428, 12.724], [5.908, 10.345, 15.441], [7.459, 1.519, 18.377], [3.674, 5.721, 15.856], [10.288, 6.573, 18.026], [0.11, 5.712, 15.872], [3.384, 3.767, 12.81], [1.92, 2.996, 13.562], [5.629, 8.36, 14.525], [5.135, 0.976, 19.595], [4.042, 7.895, 11.218], [0.894, 1.963, 16.332], [0.428, 4.11, 17.926], [10.17, 1.271, 13.669], [1.695, 0.968, 19.899], [2.118, 8.489, 14.325], [1.836, 4.628, 15.308], [0.086, 0.662, 15.442], [5.315, 1.769, 16.906], [5.199, 2.684, 18.498]]}, "structure_after_r2SCAN": {"cell_angstrom": [10.5, 10.5, 29.0], "elements": "Si O O O O Si Si O O O Si O Si O O Si Si O Si Si O O O O O O O Si O O Si O O O O O O O Si O Si Si O O Si O Si O O O O Si O O O O Si O O O Si O O Si O O Si O O Si Si Si O Hf Hf O O O O O O O O Hf O Hf O O O O O Hf O Hf O Hf O O O O O Hf Hf O O Hf Hf O O O O O Hf Hf O O O O Hf Hf O O O O Hf Hf O O O O Hf Hf O O Hf Hf O Hf Hf O O O Hf O O O O Ti O O O Ce O Ce O Ce Ce O O O O O O Ti O Ti O Ti", "tags": "000001011011011100101010101100101100001101100101011011011110000110100100221222121111112221212121122121112212111222111122122112111222222112212211111111111111111111111111", "positions_angstrom": [[2.89, 8.423, 5.682], [7.888, 6.806, 6.03], [8.286, 2.009, 7.008], [9.665, 8.575, 5.534], [4.387, 8.602, 5.106], [7.617, 6.072, 12.002], [6.776, 9.222, 8.563], [4.189, 3.442, 9.692], [10.156, 2.084, 18.424], [8.072, 8.752, 7.699], [9.388, 0.604, 12.372], [10.399, 5.956, 10.317], [1.938, 3.24, 6.748], [7.288, 10.411, 9.534], [5.558, 4.988, 15.276], [9.217, 5.07, 9.705], [1.843, 8.073, 8.223], [3.144, 2.26, 6.269], [9.166, 8.189, 13.453], [1.388, 6.0, 6.223], [3.662, 9.628, 14.692], [4.971, 0.527, 5.516], [2.104, 9.265, 12.512], [1.742, 9.541, 5.324], [7.869, 5.369, 10.57], [8.966, 5.626, 8.218], [6.336, 7.142, 11.993], [8.742, 2.498, 19.066], [0.643, 9.047, 7.681], [0.4, 2.81, 6.444], [0.06, 2.122, 9.907], [2.182, 4.626, 5.986], [1.662, 6.92, 11.991], [7.306, 4.933, 13.078], [7.006, 9.18, 5.271], [5.868, 2.868, 5.961], [1.496, 6.551, 7.755], [10.315, 5.756, 5.926], [2.426, 8.179, 11.353], [6.163, 8.077, 9.538], [8.16, 8.385, 6.105], [6.75, 0.517, 10.951], [3.562, 7.296, 14.052], [10.125, 0.452, 6.054], [8.85, 5.644, 6.594], [1.602, 2.44, 10.48], [0.329, 9.528, 6.144], [1.985, 8.364, 9.796], [4.987, 1.571, 8.02], [9.661, 3.486, 9.774], [8.89, 6.97, 12.411], [9.874, 1.693, 7.025], [5.877, 9.749, 11.599], [6.004, 1.866, 10.471], [2.157, 7.042, 5.246], [-0.012, 7.798, 14.32], [5.586, 8.211, 11.023], [2.255, 4.995, 10.465], [7.797, 0.911, 12.113], [5.635, 9.435, 7.436], [4.702, 1.822, 6.427], [6.578, 3.609, 8.322], [3.113, 8.473, 7.298], [1.043, 5.565, 11.396], [0.503, 4.616, 12.562], [1.97, 3.516, 8.333], [2.59, 3.595, 9.805], [10.328, 1.296, 8.51], [8.047, 4.34, 6.13], [5.483, 2.652, 9.144], [7.188, 3.207, 6.852], [5.518, 9.542, 5.823], [3.437, 2.718, 21.782], [10.436, 1.248, 23.175], [1.703, 8.168, 18.038], [6.932, 2.718, 21.786], [5.181, 5.205, 23.552], [5.187, 7.646, 23.603], [6.987, 9.699, 17.882], [5.188, 10.455, 23.548], [1.336, 10.089, 15.322], [3.536, 6.808, 17.914], [7.794, 8.41, 14.303], [3.397, 10.796, 19.392], [5.246, 7.764, 16.156], [0.042, 5.559, 19.364], [10.433, 5.246, 21.595], [10.431, 7.969, 21.79], [10.442, 10.497, 21.591], [1.758, 9.417, 19.893], [1.689, 10.452, 23.546], [5.204, 8.094, 18.188], [3.434, 5.246, 21.596], [3.433, 5.454, 19.484], [10.434, 2.72, 21.789], [6.884, 5.578, 19.438], [8.658, 1.336, 20.196], [3.434, 7.967, 21.792], [8.682, 5.205, 23.55], [8.654, 9.35, 19.946], [6.939, 7.965, 21.783], [1.598, 2.865, 18.009], [6.842, 10.812, 19.542], [3.503, 4.054, 17.92], [1.688, 2.394, 23.598], [3.437, 1.248, 23.173], [7.226, 1.17, 16.187], [8.68, 7.65, 23.61], [9.022, 0.339, 16.092], [1.881, 7.511, 16.067], [8.674, 3.98, 19.733], [3.44, 10.492, 21.591], [6.935, 6.499, 23.179], [8.683, 3.835, 22.077], [7.012, 7.108, 18.042], [8.76, 6.587, 19.683], [10.511, 9.502, 18.048], [6.447, 4.381, 17.89], [6.933, 1.25, 23.177], [8.684, 9.085, 22.074], [5.214, 9.431, 19.89], [1.682, 5.202, 23.551], [8.688, 10.458, 23.542], [8.585, 5.433, 15.586], [8.69, 8.194, 18.338], [1.684, 9.083, 22.074], [3.024, 1.411, 17.632], [3.492, 9.411, 17.853], [5.128, 4.12, 19.982], [5.182, 2.398, 23.605], [5.184, 3.837, 22.077], [5.187, 9.083, 22.076], [1.678, 7.644, 23.604], [6.935, 10.495, 21.594], [10.43, 6.498, 23.18], [3.923, 0.75, 15.899], [7.593, 2.726, 15.11], [1.685, 3.836, 22.075], [3.432, 6.497, 23.182], [1.678, 4.158, 19.89], [8.682, 2.398, 23.604], [6.936, 5.243, 21.595], [0.044, 10.788, 19.572], [1.672, 6.734, 19.537], [10.075, 1.076, 11.011], [3.387, 1.974, 14.638], [5.182, 6.665, 19.724], [7.219, 4.484, 14.834], [9.514, 9.516, 12.582], [5.888, 10.564, 15.228], [7.489, 1.968, 18.171], [3.721, 5.929, 15.694], [10.317, 7.048, 17.741], [0.121, 5.915, 15.675], [3.373, 3.946, 12.702], [1.942, 3.115, 13.46], [5.612, 8.601, 14.279], [5.149, 1.479, 19.399], [4.034, 7.975, 11.225], [0.884, 2.283, 16.121], [0.439, 4.579, 17.662], [10.133, 1.376, 13.598], [1.705, 1.464, 19.661], [2.131, 8.647, 14.317], [1.894, 4.84, 15.192], [0.077, 0.869, 15.366], [5.367, 2.02, 16.751], [5.19, 3.129, 18.214]]}, "run_times": ["melt and quench of 2 cells with the learned potential PET-MAD, 64 runs (168 atoms): 2,435 to 5,540 s each on 4 vCPUs (AMD EPYC, Intel Xeon).", "r²SCAN relaxation, 128 runs (168 atoms): 388 to 6,854 s each on 16 vCPUs (AMD EPYC, Intel Xeon).", "HSE06 single point, 3 runs (168 atoms): 588 to 840 s each on 16 vCPUs (AMD EPYC)."]}